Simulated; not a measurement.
{"formula": "CrTiGeO6", "space_group": "P4_2nm", "property": "refractive index and optical absorption", "method": {"name": "r²SCAN+U by independent particles, moved to HSE06's gap, without excitons, local fields, phonons or spin–orbit coupling", "program": "dft", "known_error": "We have no test on magnets, and in our tests on 54 other crystals with direct gaps over 1.2 eV, it missed the refractive index measured below the gap by 3% on average."}, "notes": ["The onsets share the error of HSE06's gap. In our tests on 44 magnetic insulators of 3d metals, HSE06 missed the measured gap, mostly an edge of absorption, by 0.7 eV on average, and was usually too wide.", "The remaining notes are on the crystal's structure and ground state.", "r²SCAN+U can choose the wrong magnetic order, or give one to a crystal that really has none."], "caution": "Some of these results are doubtful; see the notes after them.", "values": {"refractive_index_at_long_wavelengths": 2.47, "electronic_permittivity": 6.09, "refractive_index_at_589_nm": 3.06, "refractive_index_at_589_nm_by_polarisation": {"across c": 3.02, "along c": 3.15}, "birefringence_at_long_wavelengths": 0.065, "birefringence_at_589_nm": 0.133, "abbe_number": null, "onset_of_direct_absorption_at_1_per_μm_eV": 2.1, "onset_above_band_gap_eV": 0.21, "onset_of_direct_absorption_at_10_per_μm_eV": 2.18, "direct_absorption_at_589_nm_per_μm": 1.0, "efficiency_of_an_ideal_solar_cell_0.5_μm_thick_by_direct_absorption_percent": 18.4}, "structure": {"cell": {"a": 4.471, "c": 8.789}, "sites": [["Cr", "2a", 0, 0, 0], ["Ti", "2a", 0, 0, 0.3283], ["Ge", "2a", 0, 0, 0.6669], ["O", "4c", 0.1911, 0.1911, 0.8318], ["O", "4c", 0.199, 0.199, 0.5049], ["O", "4c", 0.2011, 0.2011, 0.1658]], "relaxed_in": "r²SCAN+U (U = 1 eV on Cr and 1.4 eV on Ti)", "starting_structure": "a calculated one from the Alexandria database"}, "ground_state": {"method": "r²SCAN+U", "program": "dft", "energy_above_hull_meV_per_atom": 49, "magnetic_order": "antiferromagnetic"}, "notes_on_the_results": {"notes": ["Every transition is moved up by 1.24 eV, which makes the least direct gap 2.06 eV, as in HSE06. The band gap in HSE06 is 1.90 eV, and without phonons nothing is absorbed between the two.", "The transition across r²SCAN+U's least direct gap is forbidden or nearly so: its Kane energy 2|p|²/m is under 0.01 eV. The first transition at that point whose mean Kane energy is 1 eV or more lies 2.93 eV higher.", "The polarisations' onsets lie close together: their spread, from where one reaches 1 per μm to where all do, is 0.05 eV.", "Up to 9 eV, the mean ε₂, smoothed, has peaks of 2.8 at 2.3 eV, 4.8 at 3.0 eV, 6.2 at 5.7 eV and 6.1 at 8.3 eV.", "Light of 589 nm lies above the direct gap, so the index there is the real part of a complex one, which we haven't tested and which can change fast with the wavelength. The mean index rises by 0.0688 from 656 to 486 nm, for an Abbe number of 30.2, which doesn't count, since the crystal absorbs at or near those wavelengths.", "Sunlight (AM1.5G) offers 17.0 mA/cm² above the band gap of 1.90 eV, of which a film 500 nm thick on a mirror, with no reflection at its front, absorbs 12.5 by direct transitions. With only the radiative loss of a perfect absorber with that gap, a film's efficiency would be 18.4%. That is as uncertain as the absorption near the edge.", "The shift exceeds the gap that it corrects, so the strength of the absorption near the edge is uncertain. Where that absorption is strong, the index is uncertain too, even at long wavelengths. In a magnet one shift for all transitions is crude, and those within an ion's own shell, which colour many such crystals, are missing.", "The remaining notes are on the crystal's structure and ground state.", "In our tests on oxides of tetravalent or pentavalent Cr, so narrow a gap in r²SCAN with a U was typically a quarter of HSE06's. So it may be several times too narrow, though the only one that we could set against measurement was too wide."]}, "run_times": {"this_property": ["HSE06 single point with band energies (36 atoms, 32 k-points, bands at 5 k-points, spin-polarised): 3.3 min on 16 vCPUs (AMD EPYC).", "r²SCAN+U single point with independent-particle optics, 2 runs (36 atoms, 144 k-points, spin-polarised): 49 s (1 k-point for the optics, 84 empty bands) and 51 min (127 empty bands) on 16 vCPUs (AMD EPYC).", "Together these used 15 vCPU-hours."]}}